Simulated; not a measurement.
{"film": "amorphous InGaZnO₄ of low density (4.75 g/cm³)", "defect": "one added F", "series": "Added F atoms in amorphous InGaZnO₄ of low density (4.75 g/cm³), from site to site", "method": "Plane-wave PAW DFT in our DFT code, at the one k-point (¼, ¼, ¼) and at the film's own fixed lattice. r²SCAN found the structures, with the middle of a smooth cutoff at 330 eV in the searches and then at 540 eV. HSE06, DD-PBE0 and HISS are single points at those structures, at 510 eV. DD-PBE0 has 1/ε∞ = 0.337 of exact exchange, by the film's calculated ε∞, and HISS is a double range-separated hybrid. An even number of electrons was relaxed without spin, and then tested for a lower magnetic state in r²SCAN, but not in the hybrids. \"HSE06, relaxed\" is no single point, but has each structure converged again in HSE06. At each charge DFT relaxed starting structures about the site. Where a first round of those gave a form of the wanted sort, with an even number of electrons, a learned potential proposed more. The lowest form of that sort was taken, which needn't be the lowest in the cell. Where hops were searched, it then settled, step by step, into any lower minimum that it reaches with its charge kept, either over less than 0.2 eV or, if that minimum is no hop away, by a way no higher than its lowest hop. The film wasn't annealed about it. Only the ion F⁻ was searched, between the film's atoms or in the place of an O that it pushes out. The first starts lay within about 3.5 Å of the chosen O, and were followed wherever they relaxed to. A formation energy has the Fermi level at the same method's conduction edge, counts F from ½F₂ at rest, and has Kumagai and Oba's correction for a charge's images. The edges are from a 2×2×2 mesh through Γ. Electrons that spread over more than a quarter of the atoms are the band's, and give no value. Atoms' charges and spins, lengths and harmonic wavenumbers are r²SCAN's, the last with all but the defect's own atoms held. A free energy adds the ideal gases, those atoms' modes and an O₂'s spin states, less the chosen O's three modes for each O of the film that those atoms include or replace, and no other change in the film's vibrations or edges. To see whether the glass itself had relaxed, each of r²SCAN's forms was undone and relaxed, which can miss a gain. A form one hop away wasn't, and may include one. It's the end of a hop that was recorded, and others may end lower. In, Ga and Zn count as bonded to O, F or N within 2.65, 2.35 and 2.5 Å, and to Cl within 0.35 more. Two anions are bonded within 2.1 Å, or 2.3 with Cl. A metal's count of O leaves out an added O₂. Its bond to O is broken or made if it passes that length by 0.15 Å on both sides. Coordinates are in Å from the middle of the defect's anions, or from the O that has most of a lone hole, as are a form's distances to the chosen site and to other forms. The film's change leaves out any atom that is added or taken out, with its bonds.", "film's_making": "The film is modelled by 8 cubic, periodic and stoichiometric cells of 168 atoms, with no surface and no hydrogen of their own. A learned potential cooled each from a melt, at 10 K/ps from 1,900 to 700 K, in a swollen box that it then released, which left it less dense, with wider voids. r²SCAN relaxed the cells to zero pressure, though a cube keeps a shear stress of about 1 GPa, and aged them: it put a vacancy (neutral, and +2) or a proton at each O, or a hydride beside each metal atom, relaxed, undid that and relaxed again, and kept any form that was over 0.04 eV lower with no O–O or metal–metal bond. A wider search can still find lower ones. A sputtered or ALD film isn't made so, and its structure may differ.", "known_errors": "At 30 sites of ten such defects in three compositions, r²SCAN's search was repeated with up to twice the starts and other random shakes. Of their 55 forms, 51 kept their energy within 0.05 eV. The other four differed by 0.3 to 0.5 eV (20 to 35% of r²SCAN's mean gap), two each way, so a search can miss a lower form. In cells four times as large, relaxed again in r²SCAN at the lower cutoff and with no new search, 55 formation energies moved by 0.13 eV, and 39 levels by 0.12 (root mean squares; both about 9% of that gap). Those of charged added O, of two holes and of two trapped electrons moved by up to 0.5. At the same structures, 16 r²SCAN levels differed in VASP by 0.04 eV, and 47 formation energies by 0.08 (root mean squares; 3 and 6% of that gap).", "lab_check": "No energy or level of this defect in an amorphous film was compared with a measurement, so those and their trends with composition are unchecked. In crystals, the enthalpies of making ZnF₂ and GaF₃ from their metals' oxides and F₂, with O₂ given off, were compared with measured ones, at 298 K and with r²SCAN's harmonic modes. HSE06's were 2.5% off (0.05 eV for each F; a root mean square), within our bar of 0.2 eV, r²SCAN's and DD-PBE0's 3%, and HISS's 6%. HSE06's gap of amorphous InGaZnO₄ is 21% under measured ones, and DD-PBE0's and HISS's are 8 to 9% over.", "cell": {"atoms": "In24 Ga24 Zn24 O96", "side_Å": 13.91, "film's_density_g/cm³": 4.75}, "site": "cell 2, site 135, an O that was chosen at random, apart from its cell's others", "cell's_gap_eV": {"r²SCAN": 1.58, "HSE06": 2.71, "DD-PBE0": 4.26, "HISS": 3.59, "HSE06, relaxed": 2.72}, "calculated_static_permittivity_in_the_correction": 8.0, "charges": [{"charge": "−1", "starting_structures": "54", "it_is": "a fluoride ion", "its_anions": [{"atom": "F", "its_metals_(and_how_many_O_each_has)": "Zn at 2.19 Å (4 O), In at 2.22 Å (5 O), Zn at 2.37 Å (4 O)", "Bader_charge_e": -0.82}], "from_the_chosen_site_Å": 5.8, "film's_change": {"furthest_move": "O by 0.42 Å"}, "atoms_within_3.5_Å_xyz": "F 0.00 0.00 0.00; Zn -1.10 0.13 -1.89; In 1.99 0.10 0.98; Zn -0.09 2.37 -0.05; O 0.11 1.77 -2.01; O -1.48 1.86 1.25; Zn -2.63 0.25 0.71; O 1.81 -1.96 0.65; In 1.50 -1.88 -1.40; O 0.70 0.34 2.69; O 1.90 2.05 0.05; O -0.25 -1.54 -2.36; O -2.58 -0.86 -0.89; O 2.59 -0.16 -1.40; Ga 1.96 1.49 -1.76; Ga -1.04 0.92 2.78; Zn -1.74 -2.52 -1.55", "its_own_atoms'_wavenumbers_cm⁻¹": [323, 236, 229], "formation_energy_eV": {"r²SCAN": -3.35, "HSE06": -3.29, "DD-PBE0": -4.04, "HISS": -3.88}, "of_which_the_images'_correction_in_r²SCAN_eV": 0.17, "to_add_for_a_free_energy_eV": {"against": "1 bar of F₂", "100 °C": 0.32, "250 °C": 0.44}}], "notes": ["At charge −1, relaxing in HSE06 led to another structure, with a move of 0.6 Å, so that has no value."], "note_on_the_runs": "A run of rough relaxations has up to four, with the time of all and the steps of the longest.", "run_times": ["rough r²SCAN relaxations of a search, in our DFT code, 16 runs (168 to 169 atoms): 93 to 2,452 s each on 4 vCPUs (AMD EPYC, Intel Xeon).", "relaxations with a learned potential, and not DFT (169 atoms): 6 s on one shared H100.", "r²SCAN relaxation and single point, in our DFT code (169 atoms): 573 s on 8 vCPUs (Intel Xeon).", "single points in HSE06, DD-PBE0, HISS, with the search for lower states, in our DFT code (169 atoms): 47 s on one H100.", "HSE06 relaxation and single point, in our DFT code (169 atoms): 26 s on one H100.", "r²SCAN force constants by finite differences, in our DFT code, 2 runs (168 to 169 atoms): 310 to 360 s each on 8 vCPUs (AMD EPYC, Intel Xeon).", "the molecule F₂ in each method, with its modes, in our DFT code (2 atoms): 210 s on 8 vCPUs (Intel Xeon).", "rough r²SCAN relaxations of a search, in our DFT code (168 atoms): 14 s on one H200.", "r²SCAN relaxation and single point, in our DFT code (168 atoms): 16 s on one H200.", "single points in HSE06, DD-PBE0, HISS, with the search for lower states, in our DFT code (168 atoms): 40 s on one H200.", "HSE06 relaxation and single point, in our DFT code (168 atoms): 22 s on one H200.", "single points in r²SCAN, HSE06, DD-PBE0, HISS, with the search for lower states, in our DFT code (168 atoms): 138 s on one H200.", "single points in HSE06, with the search for lower states, in our DFT code (168 atoms): 42 s on one H200."]}